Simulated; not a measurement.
{"formula": "Fe3Ni3Ir2", "space_group": "Immm", "property": "orbital make-up of the electronic states", "method": {"name": "r²SCAN, with Löwdin's projections of the states", "program": "our DFT code", "known_error": "In our tests on 61 crystals, our DFT code and VASP agreed within 0.05 eV on a centre and 1 point on a share nine times in ten, but another choice of orbitals often changes a share by 10 to 60% of itself, and typically moves a centre by 0.1 eV, or by 0.3 for an early metal's d and 0.7 for a metal's p."}, "notes": ["Our DFT code projects the states on free atoms' orbitals, made orthogonal by Löwdin's method, and our own script averages over energy, so counts and shares are approximate.", "A shell's centre is the mean energy of the middle 80% of its filled states, over all its element's atoms, and its marks are the means around their 10% and 90% points. Its count includes its share of the bonds, so a formally empty shell has one too.", "Energies are from the Fermi level, and states are counted down to −12 eV. A shell may have gaps between its marks, so its centre is a mean and needn't be a level. Weight in a distant band can pull a mark far out, and the centre too.", "Densities of states are of both spins, and are converged to about 5%, except beside narrow peaks and in dips. Those at the Fermi level are averaged over about 0.1 eV, so beside a steep edge they take in its tail.", "The rest of the states lies in shells that aren't named, such as most elements' outer s, or in no orbital, as between the atoms. Most metals' empty p shells aren't projected on, so their neighbours' counts and shares take in part of that weight.", "These states are calculated without spin–orbit coupling, which would split Ir 5d.", "The remaining notes are on the crystal's structure and ground state.", "r²SCAN puts the magnetic metals Cr, Fe and Co too low in energy beside many of their compounds, so one that has been made can seem unstable, most of all where that element is among its competing phases.", "r²SCAN can give a metal moments that are too large, or that the real one lacks, and can choose the wrong order."], "values": {"filled_shells": {"Fe 3d": {"electrons_per_atom": 6.6, "centre_eV": -3.19, "lower_mark_eV": -5.2, "upper_mark_eV": -1.0}, "Ni 3d": {"electrons_per_atom": 8.8, "centre_eV": -2.19, "lower_mark_eV": -4.2, "upper_mark_eV": -0.8}, "Ir 5d": {"electrons_per_atom": 8.0, "centre_eV": -3.63, "lower_mark_eV": -6.2, "upper_mark_eV": -0.7}}, "states_at_the_fermi_level_per_eV_per_atom": 0.92, "mean_states_per_eV_per_atom_in_ranges_from_the_fermi_level": {"−1.5 to 0 eV": 1.31, "−0.3 to 0 eV": 0.99, "0 to 0.3 eV": 0.73, "0 to 1.5 eV": 0.8}, "shares_at_the_fermi_level_percent": {"Ir 5d": 31, "Fe 3d": 30, "Ni 3d": 27, "the rest": 12}, "states_at_the_fermi_level_per_eV_per_atom_of_its_element": {"Fe 3d": 0.72, "Ni 3d": 0.67, "Ir 5d": 1.13}}, "structure": {"cell": {"a": 3.739, "b": 3.721, "c": 13.944}, "sites": [["Fe", "2a", 0, 0, 0], ["Fe", "4j", 0.5, 0, 0.1215], ["Ni", "2c", 0.5, 0.5, 0], ["Ni", "4j", 0.5, 0, 0.3798], ["Ir", "4i", 0, 0, 0.2501]], "relaxed_in": "r²SCAN", "starting_structure": "a calculated one from the Alexandria database"}, "ground_state": {"method": "r²SCAN", "program": "our DFT code", "energy_above_hull_meV_per_atom": 106, "magnetic_order": "antiferromagnetic"}, "notes_on_the_results": {"notes": ["Within 1.5 eV of the Fermi level the density of states, per eV and atom and averaged over about 0.1 eV, is highest (2.28) at the lower end of that range. Within 1.5 eV of the Fermi level it is lowest (0.57) at +0.35 eV."]}, "run_times": {"this_property": ["Our DFT code, r²SCAN single point with density of states (16 atoms, 300 k-points, 1,620-point k-mesh for the density of states, spin-polarised): 81 s on 16 vCPUs (AMD EPYC)."]}}